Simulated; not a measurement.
{"formula": "YSc5N6", "space_group": "C2/m", "property": "surface energy and band edges", "of": {"face": "(1 1 1)", "terminations": ["YScN2, with Sc2N2 at 1.01 Å beneath it as cut", "Sc2N2, with Sc2N2 at 1.04 Å beneath it as cut"]}, "method": {"name": "r²SCAN on a slab, with HSE06 for the band edges that are marked so", "program": "dft", "known_error": "In our tests on ten faces, ionisation energies were on average 0.4 eV off in HSE06 and 0.8 in r²SCAN, and up to 1.1 and 1.7 too low (MgO), and seven faces' affinities 0.3 and 0.4 eV off on average, and up to 0.9 and 1.2; the surface energy is untested."}, "notes": ["The cut breaks 21.4 Sc–N (2.21 to 2.31 Å) and 4.3 Y–N (2.35 Å) bonds per nm², for the two new faces together.", "The slab's two sides differ, so its energy and stress are their means, and any pair of numbers is in the order of the terminations.", "The slab is bare and stoichiometric. A learned potential (PET-OMat) chose its cut and starting positions, from which r²SCAN relaxed it, with its middle held. A reconstruction may have been missed."], "caution": "The crystal's structure or ground state is in some doubt; see the notes after the results.", "structure": {"cell": {"a": 5.6, "b": 9.701, "c": 5.595, "beta": 109.46}, "sites": [["Y", "2a", 0, 0, 0], ["Sc", "2d", 0, 0.5, 0.5], ["Sc", "4g", 0, 0.3337, 0], ["Sc", "4h", 0, 0.1689, 0.5], ["N", "4i", 0.2582, 0, 0.7446], ["N", "8j", 0.2434, 0.3284, 0.7453]], "relaxed_in": "r²SCAN", "starting_structure": "a calculated one from the Alexandria database", "slab": {"atoms": 72, "thickness_A": 18.4, "surface_cell": {"a": 5.6, "b": 8.55, "gamma": 102.6}}}, "values": {"mean_surface_energy_J_per_m2": 1.92, "ionisation_energy_eV": [3.16, 3.86], "electron_affinity_eV": [2.79, 3.48], "ionisation_energy_hse06_eV": [3.5, 4.21], "electron_affinity_hse06_eV": [2.55, 3.26], "mean_tensile_surface_stress_averaged_over_directions_N_per_m": 0.8, "outer_atoms_move_out_from_slab_middle_A": [{"N": -0.13, "Sc": -0.13, "Y": 0.05}, {"N": -0.1, "Sc": -0.13}]}, "ground_state": {"method": "r²SCAN", "program": "dft", "energy_above_hull_meV_per_atom": 39, "magnetic_order": "none"}, "notes_on_the_results": {"notes": ["Another cut of this face gives 2.01 J/m².", "The remaining notes are on the crystal's structure and ground state.", "In r²SCAN, a gap as narrow as this crystal's is often half the real one, or less."]}, "run_times": {"this_property": ["The learned potential PET-OMat, first guess at the structure, which DFT may not use (12 atoms): 10 s on 4 vCPUs (AMD EPYC).", "The learned potential PET-OMat, screening and relaxations of candidate slabs, 3 runs (at most 128 atoms): from 37 s (1 face) to 3.5 min (17 faces) on 16 vCPUs, summing to 4.8 min.", "r²SCAN relaxation in a fixed cell (60 atoms, 12 k-points, cell with vacuum, 5 steps): 22 s on 16 vCPUs (AMD EPYC).", "r²SCAN single point, 3 runs: from 17 s (12 atoms, 225 k-points) to 55 s (60 atoms, 16 k-points, cell with vacuum) on 4 vCPUs, summing to 1.9 min.", "r²SCAN relaxation in a fixed cell, 7 runs (12 k-points, cell with vacuum): from 23 s (48 atoms, 5 steps) to 56 s (96 atoms, 4 steps) on 16 vCPUs (AMD EPYC), summing to 4.8 min.", "r²SCAN single point, 12 runs (cell with vacuum): from 9 s (48 atoms, 6 k-points) to 61 s (72 atoms, 20 k-points) on 16 vCPUs (AMD EPYC), summing to 6.4 min.", "r²SCAN single point (12 atoms, 220 k-points): 22 s on 4 vCPUs (AMD EPYC).", "r²SCAN single point with band energies, 4 runs (cell with vacuum): from 64 s (96 atoms, 15 k-points, bands at 14 k-points) to 96 s (96 atoms, 16 k-points, bands at 17 k-points) on 16 vCPUs (AMD EPYC), summing to 5.3 min.", "r²SCAN single point with band energies, 2 runs (12 atoms, bands at 1 k-point): 11 s (5×5×5 k-mesh) and 11 s (135 k-points) on 4 vCPUs (AMD EPYC).", "HSE06 single point with band energies (12 atoms, 5×5×5 k-mesh, bands at 2 k-points): 19 s on 16 vCPUs (AMD EPYC).", "HSE06 single point, 4 runs (6 k-points, cell with vacuum): from 75 s (48 atoms) to 2.1 min (60 atoms) on 16 vCPUs (AMD EPYC), summing to 6.7 min.", "Together these used 7.8 vCPU-hours.", "These runs were for 4 cuts of its faces together."]}}